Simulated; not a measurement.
{"material": "amorphous Si₆₆Zr₂₂Al₁₂ oxynitride with 66% N", "nominal_atomic_percent": {"Al": 4.88, "N": 39.16, "O": 20.17, "Si": 26.84, "Zr": 8.95}, "how_its_cells_were_made": "The learned potential PET-MAD-S 1.6 cooled 6 melts of about 100 atoms (starting temperature 3800 to 4300 K) at 84 to 94 K/ps, with its pressure corrected to DFT's, to 45% of their starting temperature, and then to 300 K in a few ps. VASP, in r²SCAN+rVV10 without spin, then relaxed each glass's atoms and volume at 0 K. Springs kept the hot anions from pairing. So fast a quench leaves more disorder than a real glass has, and the composition may really crystallise or unmix.", "cell": "Number 1 of 6. One cell's values scatter about the glass's.", "atoms_in_the_cell": {"Al": 5, "N": 39, "O": 21, "Si": 27, "Zr": 9}, "structure": {"method": "A learned potential's quench, last relaxed in r²SCAN+rVV10 by our DFT code.", "cubic_cell_side_angstrom": 10.475, "positions_angstrom": {"Al": [[1.21, 8.14, 3.37], [3.1, 5.9, 4.88], [4.0, 9.44, 9.79], [2.49, 2.91, 5.46], [4.99, 8.17, 5.08]], "N": [[1.19, 4.36, 8.59], [10.06, 4.33, 0.46], [3.36, 8.11, 8.82], [4.92, 6.32, 5.21], [5.23, 1.05, 7.91], [2.17, 7.6, 4.92], [6.95, 5.99, 7.25], [5.09, 7.91, 3.04], [3.91, 9.7, 5.1], [3.45, 2.73, 8.02], [1.21, 6.98, 7.5], [5.22, 4.23, 1.42], [0.79, 1.94, 9.87], [1.95, 7.86, 1.77], [6.85, 4.57, 4.73], [3.48, 5.4, 3.1], [2.85, 0.42, 9.47], [3.8, 5.39, 8.77], [7.53, 9.91, 2.78], [10.29, 6.99, 3.69], [9.28, 3.25, 5.0], [4.14, 9.49, 1.1], [6.07, 3.27, 9.28], [4.15, 2.08, 5.42], [2.18, 4.24, 0.84], [9.75, 7.37, 0.67], [7.65, 2.65, 0.68], [6.03, 8.54, 6.69], [10.13, 1.54, 2.73], [7.71, 7.83, 9.06], [1.7, 9.59, 6.85], [2.48, 4.63, 6.13], [4.1, 6.58, 0.71], [7.94, 0.1, 10.14], [1.5, 6.65, 10.13], [2.36, 1.08, 1.77], [4.77, 1.63, 0.34], [0.41, 10.08, 1.1], [1.26, 9.88, 3.99]], "O": [[0.01, 4.41, 3.11], [9.85, 0.34, 7.62], [6.82, 2.42, 6.37], [8.79, 8.38, 6.65], [6.14, 0.18, 5.07], [5.71, 9.47, 9.19], [7.47, 0.04, 7.52], [7.7, 5.46, 10.34], [7.39, 7.09, 3.34], [9.62, 5.69, 5.99], [7.96, 4.77, 2.29], [0.88, 9.07, 9.33], [1.53, 2.62, 4.08], [8.96, 3.04, 8.13], [5.23, 4.18, 6.95], [4.74, 0.93, 3.02], [9.57, 6.0, 8.72], [8.73, 0.06, 5.19], [7.41, 1.93, 3.76], [1.07, 2.34, 6.57], [6.8, 8.26, 0.91]], "Si": [[3.62, 4.88, 1.48], [5.01, 2.49, 6.85], [7.56, 3.02, 5.01], [7.48, 0.35, 4.18], [1.58, 0.73, 0.28], [0.99, 0.44, 2.66], [7.32, 7.62, 7.38], [5.88, 2.96, 0.52], [3.2, 6.66, 9.72], [8.43, 4.21, 0.83], [5.9, 9.99, 7.55], [4.08, 1.64, 9.18], [10.46, 2.87, 3.73], [0.7, 8.36, 0.41], [2.31, 9.32, 5.26], [6.0, 5.31, 6.02], [1.85, 8.44, 8.1], [0.72, 6.02, 8.77], [2.83, 4.35, 7.82], [0.97, 3.59, 10.24], [8.75, 6.74, 9.93], [8.81, 10.06, 6.72], [7.14, 9.11, 10.04], [6.74, 8.39, 2.53], [4.0, 0.64, 1.61], [3.78, 7.96, 1.78], [4.62, 0.67, 4.62]], "Zr": [[5.71, 5.64, 3.14], [8.91, 5.52, 3.95], [0.77, 5.75, 1.64], [5.87, 5.21, 8.98], [0.14, 7.39, 5.8], [7.56, 1.84, 8.84], [10.17, 3.89, 6.89], [1.25, 0.95, 7.94], [8.62, 0.78, 1.46]]}}, "density": {"method": "The volume that VASP's r²SCAN+rVV10 gave after the learned potential's quench.", "known_error": "It was 4% from the measured density (root mean square) in 45 oxide glasses and dense films.", "g_per_cm3": 3.75}, "thermal_conductivity": {"method": "Calculated by the harmonic theory of Allen and Feldman, in r²SCAN+rVV10 without spin, by our plane-wave PAW DFT code. That relaxed the cell's atoms again at its volume, to 0.003 eV/Å, and found its force constants by perturbation theory, at 500 eV and Γ. They were interpolated to 4×4×4 wavevectors, with the long-ranged forces of the Born charges. A mode's diffusivity sums its couplings to the others by the heat flux, and we gave that sum's delta function a Gaussian's standard deviation of 1.6 meV, which is four spacings of the lower half of the modes. The modes have Bose–Einstein statistics, and the structure is frozen at every temperature. Anharmonicity, the long free paths of sound waves, any electrons' heat and a film's interfaces are left out.", "known_error": "It usually reads low, and it failed its check on films. For about 55 bulk oxide glasses at room temperature, it gave a median 0.8 of the measured value, and 0.65 to 1.1 for eight in ten. About a quarter of those were measured as diffusivities, which we multiplied by our own heat capacities. For 19 oxide and nitride films the median was 0.8 too, but that range was 0.5 to 1.6, and it predicted the changes between one laboratory's films no better than assuming none. In–Zn and In–Ga–Zn oxides read 0.45 to 0.75, and no oxide of Hf or Zr could be checked. Other temperatures are nearly unchecked, and the cold values can be much lower still, as Si₃N₄'s was at 100 K.", "at_300_k_w_per_m_k": 1.11, "along_x_y_and_z_at_300_k_w_per_m_k": [0.991, 1.21, 1.13], "by_temperature_w_per_m_k": {"100 K": 0.428, "150 K": 0.672, "200 K": 0.861, "250 K": 1.0, "300 K": 1.11, "400 K": 1.25, "500 K": 1.34, "600 K": 1.39}}, "dielectric_response": {"method": "Perturbation theory in r²SCAN+rVV10 by our DFT code, on a shifted 2×2×2 mesh, with the ions' part from the harmonic modes at Γ. One soft mode can dominate that part in a cell.", "known_error": "These weren't themselves checked against measurements. In 356 oxide cells both constants were a median 2% above those of a method in VASP, whose static constant erred by about 25% against measured oxides. That one was 1.6 to 1.8 times too high for five of nine films with much La or Zr, and only 0.4 to 0.6 of the four highest measured constants, those of Nb₂O₅, SrTa₂O₆, LaLuO₃ and a bismuth borate.", "electronic_dielectric_constant": 4.51, "static_dielectric_constant": 13.1, "mean_born_charges_e": {"Al": 2.71, "N": -2.6, "O": -2.23, "Si": 3.38, "Zr": 4.83}}, "run_times": ["r²SCAN+rVV10 relaxation, perturbation theory with a field and Allen–Feldman sums in our DFT code (101 atoms): 394 s on 16 vCPUs (AMD EPYC)."]}